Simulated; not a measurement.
{"formula": "RhSnSb", "space_group": "P2_1/c", "property": "Mössbauer parameters", "of": {"nucleus": "121Sb"}, "method": {"name": "r²SCAN", "program": "dft", "known_error": "In our tests its isomer shifts missed 16 measured ones by 0.5 mm/s on average, and its quadrupole couplings missed 83 measured ones of various elements, three of them Sb's, by 10% in the median."}, "notes": ["The parameters are for atoms at rest. Velocities are for the γ ray of 37.13 keV. The coupling is eQVzz, for the ground level's tabulated quadrupole moment Q of −543 mb (Stone, IAEA, INDC(NDS)-0833, 2021).", "The isomer shift is against InSb, from the density at the nucleus by a straight line that is fitted to the measured shifts of 16 sites. In our tests that line put InSb itself at +0.47 mm/s, and not at zero. How well it ranks similar crystals hasn't been tested.", "Spin–orbit coupling is left out, which can move the gradients at and beside Sn and Sb. In our tests it moved some heavy elements' by next to nothing, and Bi's in Bi₂Se₃ by over half.", "Where the asymmetry is near 1, the signs and Vzz's axis say little."], "values": {"sites": {"Sb": {"isomer_shift_mm_per_s": -0.33, "quadrupole_coupling_mm_per_s": -7.67, "Vzz_1e21_V_per_m2": 17.5, "asymmetry": 0.84, "Vzz_axis": "along a"}}}, "structure": {"cell": {"a": 6.383, "b": 6.645, "c": 6.922, "beta": 117.43}, "sites": [["Rh", "4e", 0.2425, 0.0074, 0.4974], ["Sn", "4e", 0.3449, 0.6486, 0.6908], ["Sb", "4e", 0.1597, 0.1275, 0.8195]], "relaxed_in": "r²SCAN", "starting_structure": "a calculated one from the Alexandria database"}, "ground_state": {"method": "r²SCAN", "program": "dft", "energy_above_hull_meV_per_atom": 69, "magnetic_order": "none"}, "notes_on_the_results": {"notes": ["By Löwdin's projections, Sb's valence shell holds 1.63 s and 3.23 p electrons, of which the p orbital along the axis of Vzz holds 0.97 electrons, and the two across it 1.13 each on average. These counts move charge from anions to cations, so they compare only between sites with like neighbours, and to about 0.03 electron. In our tests an imbalance of under 0.2 electron followed the gradient poorly. In a few test crystals an s electron was worth about −19 mm/s of shift, and a p electron +1."]}, "run_times": {"this_property": ["r²SCAN single point with electric field gradients, 2 runs (12 atoms): 9 s (336 k-points) and 21 s (720 k-points) on 16 vCPUs (AMD EPYC).", "r²SCAN single point (12 atoms, 336 k-points): 20 s on 16 vCPUs (AMD EPYC).", "Together these used 13 vCPU-minutes."]}}